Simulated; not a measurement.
{"formula": "RbTl2IF2", "space_group": "P2_1/m", "property": "refractive index and optical absorption", "method": {"name": "r²SCAN+rVV10 by independent particles, moved to HSE06's gap, without excitons, local fields, phonons or spin–orbit coupling", "program": "dft", "known_error": "In our tests on 54 crystals with direct gaps over 1.2 eV, it missed the refractive index measured below the gap by 3% on average, while Abbe numbers were about a quarter too high, and absorption near the edge was often only half the measured."}, "notes": ["If p, d or f levels of Tl and I form a band edge, spin–orbit coupling mixes them, which can brighten a weak or forbidden transition, though not one that parity forbids.", "The onsets share the error of HSE06's gap. In our tests on ten halides of Tl or Pb, HSE06 without spin–orbit coupling missed the measured gap by 0.3 eV on average, either way.", "In our tests on five halides of Tl or Pb, HSE06's gap with the coupling was 0.4 to 1.0 eV narrower than the measured one.", "Coordinates of k are in the reciprocal axes of the conventional cell.", "The remaining notes are on the crystal's structure and ground state.", "Without spin–orbit coupling, the gap in r²SCAN+rVV10 of a halide of Tl or Pb is typically about 10% too narrow.", "With spin–orbit coupling a gap in r²SCAN+rVV10 is usually too narrow, so it needn't be nearer the real one than the gap without."], "caution": "Some of these results are doubtful; see the notes after them.", "structure": {"cell": {"a": 7.343, "b": 6.405, "c": 7.427, "beta": 103.61}, "sites": [["Rb", "2e", 0.1499, 0.25, 0.4571], ["Tl", "2e", 0.0925, 0.25, 0.9623], ["Tl", "2e", 0.5972, 0.25, 0.1791], ["I", "2e", 0.6574, 0.25, 0.7011], ["F", "4f", 0.1437, 0.5099, 0.7453]], "relaxed_in": "r²SCAN+rVV10", "starting_structure": "a calculated one from the Alexandria database"}, "values": {"refractive_index_at_long_wavelengths": 2.04, "electronic_permittivity": 4.15, "refractive_index_at_589_nm": 2.13, "refractive_index_at_589_nm_by_polarisation": {"along b": 2.07, "at 34° from a": 2.09, "at 47° from c": 2.23}, "birefringence_at_long_wavelengths": 0.12, "birefringence_at_589_nm": 0.158, "abbe_number": 14, "onset_of_direct_absorption_at_1_per_μm_eV": 3.87, "onset_above_band_gap_eV": 0.28, "onset_of_direct_absorption_at_10_per_μm_eV": 3.99, "direct_absorption_at_589_nm_per_μm": 0, "efficiency_of_an_ideal_solar_cell_0.5_μm_thick_by_direct_absorption_percent": 0.1}, "ground_state": {"method": "r²SCAN+rVV10", "program": "dft", "energy_above_hull_meV_per_atom": 4, "magnetic_order": "none"}, "notes_on_the_results": {"notes": ["Every transition is moved up by 0.44 eV, which makes the least direct gap 3.77 eV, as in HSE06. The band gap in HSE06 is 3.58 eV, and without phonons nothing is absorbed between the two.", "The transition across r²SCAN+rVV10's least direct gap, at the zone-boundary point k = (0.5, 0, −0.5), is forbidden or nearly so: its Kane energy 2|p|²/m is under 0.01 eV. The first transition at that point whose mean Kane energy is 1 eV or more lies 0.35 eV higher.", "The polarisations' onsets lie close together: their spread, from where one reaches 1 per μm to where all do, is 0.06 eV.", "Up to 11 eV, the mean ε₂, smoothed by 0.1 eV, has a peak of 7.0 at 5.1 eV.", "Spin–orbit coupling, which is left out, narrows the least direct gap by 0.34 eV, and may move the onsets by as much."]}, "run_times": {"this_property": ["HSE06 single point with band energies (12 atoms, 18 k-points, bands at 6 k-points): 14 s on 16 vCPUs (Intel Xeon).", "r²SCAN+rVV10 single point with independent-particle optics (12 atoms, 54 k-points, 127 bands, k·p interpolation between the k-points): 2.6 min on 4 vCPUs (Intel Xeon).", "r²SCAN+rVV10 single point with independent-particle optics (12 atoms, 54 k-points, 1 k-point for the optics, 26 empty bands): 73 s on 4 vCPUs (Intel Xeon).", "Together these used 19 vCPU-minutes."]}}